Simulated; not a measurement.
{"formula": "YScMg", "space_group": "I4mm", "property": "Bader charges", "method": {"name": "r²SCAN, with Bader's analysis of the density", "program": "our DFT code", "known_error": "In our tests on over 100 crystals, our DFT code's and VASP's mean charges of an element differed by 0.01 e in the median, and by about 0.3 e at most, in perchlorates, where our DFT code's match a calculation with all the electrons."}, "notes": ["A Bader charge is not an oxidation state: in a salt it's usually smaller, and in an alloy it also counts how the atoms share the space.", "Our own script averages the atoms' charges, and gives any maximum of the density on a bond between two like atoms of a non-metal or metalloid to those atoms.", "Electrons between the atoms, as in an electride, count as an atom's unless the density has a maximum there.", "The remaining notes are on the crystal's structure and ground state.", "r²SCAN can give a metal moments that are too large, or that the real one lacks, and can choose the wrong order."], "caution": "Some of these results are doubtful; see the notes after them.", "structure": {"cell": {"a": 3.532, "c": 12.954}, "sites": [["Y", "2a", 0, 0, 0], ["Sc", "2a", 0, 0, 0.3232], ["Mg", "2a", 0, 0, 0.673]], "relaxed_in": "r²SCAN", "starting_structure": "a calculated one from the Alexandria database"}, "values": {"mean_charges_e": {"Y": null, "Sc": null, "Mg": -0.8}, "mean_basin_volumes_Å3": {"Y": 24.7, "Sc": 23.9, "Mg": 29.8}, "electrons_outside_the_atoms_per_formula_unit": null}, "ground_state": {"method": "r²SCAN", "program": "our DFT code", "energy_above_hull_meV_per_atom": 47, "magnetic_order": "ferromagnetic"}, "notes_on_the_results": {"notes": ["The density has maxima away from the nuclei, whose 0.28 electrons per formula unit belong to no atom.", "Some are so faint that a small change of the density could remove them. Y has +0.76 e with them and about +0.62 without and Sc has +0.32 e with them and about +0.18 without, so these charges are not settled.", "The basins leave out 3% of the cell, where the density is under 0.001 electrons per bohr³ or belongs to no atom."]}, "run_times": {"this_property": ["Our DFT code, r²SCAN single point with Bader charges (3 atoms, 2,700 k-points, spin-polarised): 58 s on 4 vCPUs (AMD EPYC)."]}}